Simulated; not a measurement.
{"film": "amorphous In–Zn oxide (In:Zn = 1:5)", "defect": "one H in an oxygen vacancy", "method": "Plane-wave PAW DFT in VASP 6.6.1, with the potentials In_d, Ga_d_GW, Zn, O and H, at 450 eV, in a periodic amorphous cell of about 72 metal atoms, made self-consistent at the one k-point (¼, ¼, ¼). Each run begins with a rough one in PBEsol, which in a charged cell gives a BRMIX warning, as it starts from neutral atoms. Every run is a single point at a structure that r²SCAN relaxed in our DFT code, in a cell that a learned potential had quenched. A defect's structure is a minimum from a search about one site. It needn't be the lowest there, nor its charge the stable one. The cell has one defect for about 100 O, and a uniform background cancels any charge. Its O are matched to the perfect film's by the least movement, which also names any vacant site, and a distance from the defect is from the nearest of that site and its H. r²SCAN and LAK are meta-GGAs, and HSE06 is a screened hybrid. A shift is a core electron's binding energy, as XPS sees it, less its element's mean in the perfect cell. An initial-state shift has no hole, and is that of the depth of r²SCAN's 1s level, for the metals too. A shift with the hole comes from the cost in total energy of taking an electron from one atom's O 1s, In 3d, Ga 2p or Zn 2p shell and out of the cell, while the valence electrons relax, without spin, and the atoms and the other core electrons are held. That cost less the 1s level's depth is set against its mean over eight O, or two atoms of that metal, drawn at random from the perfect cell, and the difference is added to the initial-state shift. A defect's cell is aligned with the perfect one on the levels of the half of the atoms that lie furthest from the defect. The atoms described are any hydroxyl's O, the nearest metal to any H on metal and, where electrons are trapped, the nearby metal or pair of metals whose spheres gain most s electrons in r²SCAN. Beside an H, those must also match the metals that hold the electrons in our DFT code. If that leaves no O or no metal, the most changed one is added, which is that within 4 Å whose 1s level the defect moves most, up or down. In, Ga and Zn count as bonded to O within 2.65, 2.35 and 2.5 Å, and to H within 2.45, 2.2 and 2.25, and H to O within 1.3.", "film's_making": "The film is modelled by 6 cubic, periodic and stoichiometric cells of 150 atoms, with no surface and no hydrogen of their own. A learned potential cooled each from a melt, at 30 K/ps from 1,900 to 700 K, at no pressure. Most compositions were cooled more slowly, but those like this one then tend to crystallise. 2 more of this film's cells were dropped for beginning to crystallise. r²SCAN relaxed the cells to zero pressure, though a cube keeps a shear stress of about 1 GPa, and aged them: it put a vacancy (neutral, and +2) or a proton at each O, or a hydride beside each metal atom, relaxed, undid that and relaxed again, and kept any form that was over 0.04 eV lower with no O–O or metal–metal bond. A wider search can still find lower ones. A sputtered or ALD film isn't made so, and its structure may differ.", "known_errors": "An initial-state shift can have the wrong sign beside a defect: in our first 450 or so defects, r²SCAN's hole added 0.4 to 1.0 eV at a hydroxyl, and took 0.3 to 1.0 eV from a metal with trapped electrons, 0.2 ± 0.1 from a hydride's metal and 0.1 ± 0.2 from an O beside a vacancy. Beside a charged defect that was alone, with no free carriers, the shifts would be roughly 0.2 eV higher for each positive charge and lower for each negative one, which can be 100% of them, and that isn't added. The few drawn atoms leave the zero of the shifts with a hole unsure by about 0.04 eV, or 8% of a shift of 0.5 eV. In five defects' cells, a cutoff of 600 eV or four k-points moved r²SCAN's shifts by at most 0.01 eV, or 2% of their mean size. Between gases, such shifts were within about 5% of those of PySCF with all electrons, though each metal had only two or three gases. No larger cell was tried, and no second code has repeated a film.", "lab_check": "Against hydroxyls' measured O 1s shifts in eight crystalline hydroxides and oxyhydroxides, r²SCAN's were 14% (0.16 eV) off on average, mostly too small, which passes our bar of 25%. LAK's and HSE06's were 12% off. In amorphous InGaZnO₄, ZnGa₂O₄ and ZnAl₂O₄, seven separations of O 1s from a metal's line, less the same in that metal's own oxide, were 92% (0.23 eV) off in r²SCAN, which misses that bar, though the sources themselves scatter by 0.1 to 0.3 eV. The shifts of metal–metal bonds in GaSe and InSe had the right sign and were 33% too small, but are too few for a test. No shift at a vacancy or a hydride was checked.", "series": "XPS shifts: single H atoms in oxygen vacancies in amorphous In–Zn oxide (In:Zn = 1:5)", "cell": {"name": "cell 2, site 94", "atoms_with_no_defect": "In12 Zn60 O78", "side_Å": 12.24, "film's_density_g/cm³": 5.92}, "charge": "−1", "hydrogen_is": "H on metal", "metals_about_the_vacant_site_in_the_perfect_film": "Zn4", "atoms_within_4_Å_of_the_defect_or_described_below,_by_their_numbers_in_this_cell,_xyz_in_Å": "the vacant site: 0.18 0.15 0.33; H 149: 0.00 0.00 0.00; Zn 71: 1.37 0.20 -1.01; Zn 39: -0.81 -1.51 0.40; Zn 25: -1.04 2.13 -0.02; Zn 56: 0.95 -0.67 2.67; O 118: 0.20 2.73 1.47; O 134: 2.34 1.86 -0.48; O 84: 0.69 -0.31 -2.80; O 99: -2.46 1.23 1.15; O 101: -2.53 -1.52 -0.49; O 77: 2.30 -1.56 -1.13; O 137: 0.34 -3.02 -0.08; O 126: -1.06 2.21 -1.98; Zn 30: -2.10 -0.16 2.60; O 85: 2.53 -1.54 2.07; Zn 61: -0.02 1.86 3.25; In 8: 2.33 2.49 1.63; O 124: -1.89 -2.05 2.00; In 0: 0.75 -2.60 -2.22; O 108: 1.93 1.08 3.23; Zn 47: 2.33 -2.68 0.51; Zn 36: -3.66 0.12 -0.13; In 4: -0.93 0.69 -3.58", "about_this_form": ["In r²SCAN this form's highest filled level lies over the conduction edge or within 0.3 eV of it, so in a larger cell the band may take its electrons.", "Its H is bonded as at charge +1, and metals nearby trap the two further electrons. Except in Ga-rich films with no In, such forms nearly always lie over their site's form at +1 in HSE06, even with the Fermi level at the conduction edge."], "atoms": [{"line": "O 1s of atom 101", "is": "the most changed O within 4 Å", "neighbours_(and_how_many_O_each_metal_has)": "Zn at 1.93 Å (5 O), Zn at 1.94 Å (3 O), Zn at 2.03 Å (5 O), In at 2.17 Å (6 O)", "from_the_defect_Å": 3.0, "in_the_perfect_film": "Zn at 1.90 Å (4 O), Zn at 2.03 Å (5 O), Zn at 2.10 Å (5 O), In at 2.12 Å (5 O)", "moved_from_there_Å": 0.31, "initial-state_shift_in_r²SCAN_eV": -0.51, "of_which_the_change_from_the_perfect_film_eV": -0.53, "shift_with_the_hole_eV": {"r²SCAN": -0.48, "LAK": -0.53, "HSE06": -0.56}}, {"line": "Zn 2p of atom 71", "is": "the nearest metal to an H on metal", "neighbours": "O at 1.98, 1.99 and 2.00 Å; H at 1.71 Å; nearest metal Zn at 3.00 Å", "from_the_defect_Å": 1.71, "in_the_perfect_film": "O at 1.93, 1.97, 1.99 and 2.01 Å; nearest metal Zn at 2.93 Å", "moved_from_there_Å": 0.15, "initial-state_shift_in_r²SCAN_eV": 0.82, "of_which_the_change_from_the_perfect_film_eV": 0.82, "shift_with_the_hole_eV": {"r²SCAN": 0.51, "LAK": 0.46, "HSE06": 0.52}}, {"line": "Zn 2p of atom 56", "is": "a metal with a share of the trapped electrons", "neighbours": "O at 1.90 and 2.08 Å; nearest metal Zn at 2.73 Å", "from_the_defect_Å": 2.59, "in_the_perfect_film": "O at 1.94, 1.96, 2.03 and 2.04 Å; nearest metal Zn at 2.70 Å", "moved_from_there_Å": 0.59, "s_electrons_gained_in_r²SCAN": 0.17, "initial-state_shift_in_r²SCAN_eV": 1.05, "of_which_the_change_from_the_perfect_film_eV": 0.8, "shift_with_the_hole_eV": {"r²SCAN": -0.15, "LAK": -0.24, "HSE06": -0.29}}], "other_atoms_within_4_Å": {"columns": "the atom (and its neighbours), its distance from the defect in Å, its initial-state shift in r²SCAN, and the change in that from the perfect film, in eV", "rows": ["Zn 39 (3 O and 1 H, was 4 O) 1.76 0.47 0.72", "Zn 25 (4 O, was 5 O) 2.36 0.26 0.47", "O 118 (InZn3) 2.82 0.34 0.14", "O 134 (InZn3) 2.87 0.76 0.12", "O 84 (In2Zn2) 2.90 0.02 0.04", "O 99 (Zn4) 2.97 0.03 0.02", "O 77 (InZn3) 3.00 -0.05 0.07", "O 137 (InZn3) 3.04 -0.12 0.04", "O 126 (InZn3) 3.15 0.18 0.20", "Zn 30 (4 O) 3.23 0.22 0.26", "O 85 (Zn3, was Zn4) 3.37 -0.27 -0.38", "Zn 61 (4 O) 3.38 0.42 0.01", "In 8 (5 O) 3.43 0.49 0.04", "O 124 (InZn4, was Zn4) 3.43 -0.13 -0.20", "In 0 (6 O) 3.49 0.20 0.14", "O 108 (InZn3) 3.51 0.40 -0.23", "Zn 47 (5 O) 3.56 -0.40 -0.11", "Zn 36 (5 O) 3.66 -0.33 -0.14", "In 4 (5 O) 3.76 -0.44 0.13"]}, "initial-state_shifts_in_r²SCAN_of_the_cell's_77_O": {"mean_change_from_the_perfect_film_of_the_11_within_4_Å_eV": -0.07, "greatest_eV": {"here": 0.76, "at_the_same_sites_in_the_perfect_film": 0.79}, "number_over_+0.8_eV": {"here": 0, "at_the_same_sites_in_the_perfect_film": 0}}, "rough_addition_to_the_shifts_beside_the_defect_if_it_were_alone,_with_no_background_or_free_carriers,_as_a_point_charge_in_the_film's_calculated_static_permittivity_eV": -0.23, "mean_seconds_for_one_hole_on_16_vCPUs,_with_the_last_two_starting_from_r²SCAN's_orbitals": {"the start in PBEsol": 200, "r²SCAN": 319, "LAK": 400, "HSE06": 2284}, "run_times": ["r²SCAN ground state, with core levels and field gradients, in VASP, 2 runs (150 atoms): 463 to 498 s each on 16 vCPUs (AMD EPYC, Intel Xeon).", "single points with a core hole in r²SCAN, then LAK, then HSE06, in VASP, 3 runs (150 atoms): 2,365 to 3,742 s each on 16 vCPUs (AMD EPYC, Intel Xeon).", "LAK ground state, with core levels and field gradients, in VASP (150 atoms): 784 s on 16 vCPUs (AMD EPYC).", "HSE06 ground state, with core levels and field gradients, in VASP (150 atoms): 2,472 s on 16 vCPUs (AMD EPYC)."]}